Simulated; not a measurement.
{"formula": "Ta2WRh9", "space_group": "P4/mmm", "property": "plasma frequency and Fermi velocity", "method": {"name": "r²SCAN", "program": "The DFT code and BoltzTraP2 26.3.1", "known_error": "In our tests on 28 metals, its plasma frequencies missed the measured ones by 13% in the median and were mostly too high, most of all in the magnets Fe and FeSn, at 1.7 and 2.6 times the measured."}, "notes": ["BoltzTraP2 interpolated the bands from 1944 irreducible k-points. The sums over the Fermi surface are at 300 K, without spin–orbit coupling. The plasma frequency is Drude's, unscreened. All electrons are taken to have one mean free path λ, which isn't calculated. Correlations that make electrons heavier are left out."], "values": {"plasma_frequency_eV": 5.09, "rms_fermi_velocity_1e5_m_per_s": 5.45, "resistivity_times_mean_free_path_1e-16_ohm_m2": 11.0, "lowest_plasma_frequency_eV": 4.69, "highest_plasma_frequency_eV": 5.28, "resistivity_times_mean_free_path_along_best_axis_1e-16_ohm_m2": 10.2, "resistivity_times_mean_free_path_along_worst_axis_1e-16_ohm_m2": 12.9}, "structure": {"cell": {"a": 3.853, "c": 11.568}, "sites": [["Ta", "2g", 0, 0, 0.3345], ["W", "1a", 0, 0, 0], ["Rh", "1c", 0.5, 0.5, 0], ["Rh", "2e", 0, 0.5, 0.5], ["Rh", "2h", 0.5, 0.5, 0.3316], ["Rh", "4i", 0, 0.5, 0.1625]], "relaxed_in": "r²SCAN", "starting_structure": "a calculated one from the Alexandria database"}, "ground_state": {"method": "r²SCAN", "program": "dft", "energy_above_hull_meV_per_atom": 7, "magnetic_order": "none"}, "notes_on_the_results": {"notes": ["The plasma frequency is 5.28 eV in the ab plane and 4.69 along c, with a root mean square of 5.09. On their own k-mesh, these sums have 0.48 states per eV and atom at the Fermi level.", "The resistivity times λ is 10.2 × 10⁻¹⁶ Ω m² in the ab plane and 12.9 along c, with a harmonic mean of 11.0."]}, "run_times": {"this_property": ["r²SCAN single point with band energies (12 atoms, 256 k-points, bands at 56 k-points): 20 s on 4 vCPUs (AMD EPYC).", "r²SCAN single point with band energies, 10 runs (12 atoms, 256 k-points): from 7 s (bands at 126 k-points) to 45 s (bands at 767 k-points) on 16 vCPUs, summing to 3.3 min.", "BoltzTraP2, band interpolation and Boltzmann transport, 5 runs (12 atoms): from 6 s (12 bands, 56 irreducible k-points) to 47 s (13 bands, 1,944 irreducible k-points) on 4 vCPUs, summing to 85 s.", "Together these used 60 vCPU-minutes."]}}